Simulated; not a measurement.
{"film": "Mo5Si3", "face": "Mo₅Si₃(110)", "precursor": "Mo(N(CH3)2)4", "co_reactants": ["SiHCl3", "H2"], "about": "A calculated cycle of thermal atomic layer deposition (ALD), in growth on one face of the film itself, so it says nothing of nucleation on another material. Its values are calculated, and use a measurement only where they say so. The precursor and the process may never have been tried, and volatility wasn't calculated. * marks an adsorbed species, (g) a gas and (s) a solid. Formulas show which atoms are joined, and no multiple bonds.", "caveat": "In rev-vdW-DF2's tests of this slab with Cl, CO and an adatom, a finer k-mesh than the energies' moved an energy of adsorption by up to 0.01 eV (0.7%), a wider cell (where the site was the same) by 0.010 eV (0.5%), and more held layers by 0.11 eV (5.8%), where the percentages are of those energies' mean size.", "series": ["Thermal ALD on Mo₅Si₃(110) with SiHCl3 and then H2, in which the metal's precursor changes", "Thermal ALD on Mo₅Si₃(110) from Mo(N(CH3)2)4, in which the co-reactant changes", "Thermal ALD from Mo(N(CH3)2)4 and SiHCl3 and then H2, in which the film or its face changes"], "method": {"slab": "The slab was cut from the crystal at rev-vdW-DF2's lattice (a = 9.661, c = 4.905 Å), and is 6.8 Å thick, with its lowest 39% of atoms held and Si outermost. In rev-vdW-DF2 it had the lowest surface energy of 18 endings of 3 low-index faces that aren't polar, each in its smallest cell, at chemical potentials midway between those of the film's equilibria with its two neighbouring solids.", "dft": "Plane-wave PAW DFT in our DFT code. Each adsorbed fragment and each step was calculated alone on a slab about 11 to 14 Å wide. Learned potentials proposed poses and paths, and rev-vdW-DF2 gave the structures and the adsorbates' harmonic vibrations. r²SCAN+rVV10, optB88-vdW and RPBE are single points on those. optB88-vdW is close kin to rev-vdW-DF2, so their agreement shows little. RPBE has no dispersion, and can leave a molecule unbound on those structures, which acts as a false barrier to its landing, so its kinetics means little for bulky precursors.", "network": "The steps were listed by rule: the loss of each ligand, the scissions of small fragments, chosen transfers of H and of ligands, and the ways to volatile products. A step outside that list may be faster. A metal complex or silane that any of our cycles doses is taken only in the pose in which it lands, even where a step makes it on the face. Some have a form that is lower by 0.2 to about 2 eV, so such a step can be far too slow. A larger ligand breaks down only by the one or two routes that a rough search with the learned potential PET-MAD found easiest, and takes H in one order. That choice matters: for one Ru precursor, adding other cycles' carbon fragments cut the growth 7 to 600 times, and the precursor's own deposition thousands of times.", "rates": "Harmonic transition-state theory, on the adsorbates' own modes less a saddle's lowest, with those under 50 cm⁻¹ raised to that, and ideal gases with their full entropy. There's no tunnelling, and equivalent paths count once. Diffusion and a molecule's landing in its adsorbed state are assumed to have no barrier. An atom joins or leaves a solid, with no barrier, as a bare adatom. On a flat face a lone one usually lies well above the solid, so the last ligand may leave more easily at a real step or island. A metal atom can also do so with one of the face's O, as at a kink, and in a further run with one halogen. Either can give etching, which may or may not be real. Where DFT's layers of a compound film's own elements, or of Al or Zn, gather into islands, atoms also pass straight between those and the solids, which can speed etching as well as growth, though a step's values are a lone adatom's. Other atoms first have to leave theirs.", "simulation": "Our own mean-field rate equations, with 15 sites a nm² and nothing fitted to measurements, ran from the clean face for up to 100 cycles. Residues can go on building up for thousands, so even a growth that isn't marked as still changing may later fall, or stop. By-products never return, one with a metal, Si or B but no C or H leaves no faster than its vapour pressure in that functional allows (where it isn't also a reactant, and the calculated solids and 100 Pa of O2 can make it up; RPBE's is often many powers of ten above the others', and can give false etching), and the face keeps its structure. In a cycle, residues stay on top and block the face, and a solid that their chemical potentials favour is only noted. The precursor was also run by itself, on the steps that all its cycles on this face share, and once more with its metal's carbides, nitrides, oxides and phosphides free to grow and one atomic layer of the film within reach. Any carbon of its own can also become graphite, with no barrier, in a third such run, and in no other. In those three its own O, and its N except on a nitride, are crowded as its other fragments are. No other solid has a surface of its own, so the model can miss the growth of an oxide that ends a real window. The cycles ended sooner only where they repeated exactly, or were very slow to integrate. Any others are marked as still changing if their deposit varied by over 5% plus 0.005 atoms a nm² in the last 30, unless they swing. A swing's mean can depend on the time steps. The metal and each calculated compound of the film's two elements can grow, with no barrier to nucleation or to mixing, though a bare metal atom reaches a compound only through its pure solid, and one atomic layer of the earlier film can react in each cycle, or in the whole of a reactant's run by itself. Many windows rest on that depth. Si or B that nothing takes up stays adsorbed, so its dose limits itself by assumption. Bare foreign adatoms that are under 1e-20 a site name no solid, unless the face also holds islands of them, or bare carbon chains.", "crowding": "A fragment's binding weakens as in DFT's layers of it, or of one with the same two or more atoms other than H, and steeply beyond the densest, which a small cell can make too sharp for a large ligand. Any other, and NH3, is raised by the layer's spreading pressure times its van der Waals footprint, and if it's volatile by at most its binding. Any attraction in DFT's layers is left out, unless single atoms gather into islands. A gas with a calculated vapour pressure counts as volatile above 1e-4 Pa, a sharp switch that can itself start or stop the growth. Only this cycle's own layers lend their curves, so another cycle on this face may crowd the same fragment differently. A molecule that may lie on top of the layer takes almost no room, so one that evaporates slowly can pile up past a layer. A metal complex's saddle is raised as its reactants are, and any other by the mean of its two sides. There are no hydrogen bonds between unlike species, so NH3 and H2O are hindered too much. In 5678 of our rev-vdW-DF2 calculations of a fragment or a saddle in a layer of another, made after this rule was chosen, the mean rise was 0.52 eV, and 0.80 eV by this rule, whose mean error was 0.50 eV (77% of the rises' mean size). 40% of those layers were of O, CO, Cl or F, and 75% on pure metals. A full layer can jam, since a step's products need their whole size in it, which can give a false lack of growth. Growth can be very sensitive to those sizes: making one residue 7% smaller cut one cycle's a hundredfold, and giving fragments that differ only in H their own sizes, in place of one, moved some onsets by over 200 K, in several functionals alike. The model also assumes that H crowds only H, that bare metal atoms crowd only each other, that a co-reactant's own O, N, halogen, Si, B, Al or Zn species crowd only each other (but for O beside a halide or oxide precursor), and that all the rest crowd each other. In DFT's layers those groups do crowd each other. The assumption stands in for a real layer's defects and for reactions on top of it, so the groups' amounts can add up to more than a real face holds. One further run has a single group. Where a layer was calculated in two cells, and its lone fragment binds more strongly in the wider one than in the narrower, that gain is left out, as is any smaller repulsion."}, "checks_against_measurements": ["This model missed our pass mark against published processes (70% of each outcome right, and temperatures within 50 K, better than guessing their median and 75% in order). So did an earlier version, whose cases guided its changes. It ran at its own doses, on flat faces, and is fitted to no case, but wasn't built blind to any. Growth counted, self-limited or not, at any temperature that the paper tried, unless one foreign solid stayed favoured. The figures are rev-vdW-DF2's. Its new cases are too few for a pass. Of 6 processes that grew the metal, it grew it in 3, but all of those are just old cases with one more dose. In 6 that grew an oxide or a nitride, it grew no metal, but nothing else either. For 7 precursors, its temperatures of decomposition were a mean 219 K from the published ones (42% of the absolute temperature; +162 K with its sign), or 120 K (23%; +40 K) if their carbon can become graphite, against 85 K for guessing their median. Many of the published ones are only upper bounds, and one is disputed. On the old cases, which are no test of the changes, it grew the metal in 19 of the 24 that did (RPBE in 4, and rev-vdW-DF2 in 2 if every adsorbate crowds every other), and wrongly in 3 of the 11 that didn't. It was off by 78 K (16%; +58 K) in 18 lowest reported temperatures of growth, against 47 K for guessing, and by 267 K (50%; +255 K) in 8 of decomposition, or 126 K (24%; +37 K) with graphite, against 86 K. Temperatures outside 50 to 650 °C count as those ends, and without graphite 9 of the 15 precursors didn't decompose below 650 °C. Most of the processes that grew the metal burn the ligands of Ru, Rh or Ir, and none confirms the model's growth from a chloride, or of a silicide or an aluminide.", "The model also missed our pass mark on published processes for Co, Cu, Ni, Pt, W and four nitrides, with no silicide or aluminide among them. They were listed beforehand, but the model was then changed after runs on closely related cycles, and a few weren't calculated. In rev-vdW-DF2 it grew the metal in 13 of 15 that did (7 if every adsorbate crowds every other, and 4 in RPBE), though two of those were only a Cu precursor's own decomposition. The count stayed at 13 until more of nitrogen's steps were added, which made it 14, but that came after these results had been seen, so the gain is no test. It grew the metal in just 2 of 12 more that had been set aside as poorer tests. It grew a conducting nitride in 2 of 10 that did, and only from 450 °C. Of 28 that gave an oxide, another nitride or nothing, it wrongly grew the conductor in 11 (4 with that crowding), and nothing in 14. With O₂ or O₃ as the only co-reactant, all 12 processes of Co, Cu, Ni and W really gave oxides, but it gave the metal in 7. It was off by a mean 122 K (23% of the absolute temperature; +89 K with its sign) in 11 lowest reported temperatures of growth, most of all on the nitrides, against 79 K for guessing their median. In 11 temperatures of decomposition, many only bounds and none on Cu or Ni, it was off by 264 K (51%; +264 K), or 135 K (26%; +84 K) with graphite, against 66 K. Those figures count as 650 °C the 2 that didn't grow below that, and the 7 that didn't decompose (1 with graphite).", "Against the tabulated enthalpies of 26 whole reactions of 12 precursors (halides, carbonyls and RuO₄), for each molecule of precursor, the mean absolute error was 1.57 eV (47% of the mean size) in rev-vdW-DF2, 1.59 (47%) in r²SCAN+rVV10, 1.94 (57%) in optB88-vdW and 1.76 (52%) in RPBE. Every one was too far uphill in every method, so the methods' spread doesn't show this error. VASP repeated three of them in all but RPBE, and was a further 0.05 to 0.36 eV uphill (2% to 13% of the error). In rev-vdW-DF2, 93 differences between them of over 0.3 eV (5.1 on average) were 15% off, and 95% had the right sign. So rev-vdW-DF2 missed our pass mark (0.5 eV and 15%). For 3 that burn two precursors' ligands, the mean absolute error was 5.53 eV (8.9% of the mean size) in rev-vdW-DF2, 4.46 (7.1%) in r²SCAN+rVV10, 5.67 (9.1%) in optB88-vdW and 4.88 (7.8%) in RPBE. So rev-vdW-DF2 missed our pass mark (the same).", "Against 15 barriers of small molecules on Ru, Rh, Ir and NiAl, derived from measurements (three are those of functionals that match molecular beams, one of them RPBE), the mean absolute error was 0.41 eV (46% of the mean size) in rev-vdW-DF2, 0.50 (55%) in r²SCAN+rVV10, 0.35 (39%) in optB88-vdW and 0.16 (18%) in RPBE. On average rev-vdW-DF2 put the 7 from the gas 0.56 eV (77%) too low, the 5 splittings on the surface 0.29 eV (31%) too low and the 3 recombinations 0.28 eV (22%) too high. In rev-vdW-DF2, 29 differences between them of over 0.2 eV (0.87 on average) were 58% off, and 86% had the right sign. So rev-vdW-DF2 missed our pass mark (0.2 eV and 25%, with differences under 50% off and 85% right in sign). RPBE met it. Trends between faces are barely tested. No measured case had a halogen, a precursor or a large ligand, or was on Mo or a silicide.", "Against 9 binding energies of H, O and small molecules on Ru, Rh and Ir, derived from measurements, the mean absolute error was 0.33 eV (29% of the mean size) in rev-vdW-DF2, 0.49 (43%) in r²SCAN+rVV10, 0.33 (29%) in optB88-vdW and 0.29 (25%) in RPBE. In rev-vdW-DF2, all of them were too strong. RPBE's error is mostly that of NH₃ and two alkanes, which it binds too weakly or not at all. So rev-vdW-DF2 missed our pass mark (0.2 eV and 25%, with differences under 50% off and 85% right in sign). Trends between faces are barely tested. No measured case had a halogen, a precursor or a large ligand, or was on Mo or a compound."], "this_network": {"fragments": 78, "steps": {"with a saddle": 114, "with no saddle on their lowest proposed path": 2, "with an estimated top": 4, "dropped, since a fragment of theirs falls apart by itself": 1}, "layers": 18}, "how_steps_are_given": "All are for the bare face, and count from reactants that lie apart, so crowding changes them. A rate is the constant times each reactant's coverage, and a landing's is for one site at its dose's pressure. The lists of fastest steps rank only scissions, chosen transfers and desorption, and not additions or most other reverse steps, which may be faster.", "cycle": {"simulation": "rev-vdW-DF2's at 175 °C", "outcome": "self-limited growth, off the film's composition, with solid C favoured", "its last cycle's balance for each Mo atom, to two figures, without traces but with side reactions, which an endless supply of gas can make huge": "0.98 Mo(N(CH3)2)4(g) → Mo(s) + 3.8 CH3NCH2(g) + 0.12 C2H4(g) + 0.14 HCN(g) + 2.1 H2(g)", "route": "One closed route along that cycle's net flows, for one unit of Mo. Others run beside it, so its net reaction needn't be the balance. On balance this route takes up no SiHCl3 and H2.", "net": {"reaction": "Mo(N(CH3)2)4(g) → Mo(s) + 4 CH3NCH2(g) + 2 H2(g)", "electronic energy, and free energy at 200, 300 and 400 °C with each gas at 1 bar, in eV": {"rev-vdW-DF2": [3.22, -0.96, -1.69, -2.42], "r²SCAN+rVV10": [3.72, -0.46, -1.19, -1.92], "optB88-vdW": [3.36, -0.82, -1.55, -2.29], "RPBE": [2.34, -1.84, -2.57, -3.31]}, "by_other_methods": {"about": "Enthalpy at 298 K, partly from measurement. The gases and the solid's free atoms are in each method, in Gaussians, with rev-vdW-DF2's vibrations. It has no spin–orbit coupling, whose lowering of a heavy atom would put deposition further downhill. No rate or simulation uses it. Against the tabulated enthalpies of 12 reductions of gaseous halides and oxides by H₂, the mean absolute error was 0.46 eV (20% of the mean size) in ωB97M-V, 0.55 (23%) in ωB97M(2) and 0.35 (15%) in CCSD(T). So ωB97M-V missed our pass mark (0.5 eV and 15%). On the 26 reactions by which the slabs' methods were checked, the mean absolute error was 0.72 eV (21% of the mean size) in ωB97M-V, 0.85 (25%) in ωB97M(2) and 0.32 (9.4%) in CCSD(T). On the 3 that burn ligands, the mean absolute error was 1.68 eV (2.7% of the mean size) in ωB97M-V, 1.68 (2.7%) in ωB97M(2) and 0.32 (2.1%) in CCSD(T) (on the 1 that gave a value). No scored case had Rh or Ir.", "enthalpy_at_25_°C_eV": {"CCSD(T)": 1.97, "ωB97M-V": 1.88, "ωB97M(2)": 2.33}}}, "doses": [{"dose": "Mo(N(CH3)2)4", "sum": "Mo(N(CH3)2)4(g) → Mo(N(CH3)2)* + 3 CH3NCH2(g) + 3/2 H2(g)", "steps": [{"step": "Mo(N(CH3)2)4(g) → Mo(N(CH3)2)4*", "rev-vdW-DF2": [-2.48, 0.0, 3.7, 3.6, 3.6], "r²SCAN+rVV10": [-2.72, 0.0, 3.7, 3.6, 3.6], "optB88-vdW": [-2.58, 0.0, 3.7, 3.6, 3.6], "RPBE": [0.01, 0.01, -6.3, -6.0, -5.7]}, {"step": "Mo(N(CH3)2)4* → Mo(N(CH3)2)3* + N(CH3)2*", "note": "Its lowest proposed path had no saddle. Any further barrier is the height of a pose on that path over the lowest one.", "rev-vdW-DF2": [-1.63, 9.1, 9.6, 9.9], "r²SCAN+rVV10": [-1.6, 0.05, 11.4, 11.5, 11.6], "optB88-vdW": [-1.4, 0.32, 8.6, 9.2, 9.6], "RPBE": [-0.83, 0.44, 7.3, 8.1, 8.7], "log10_prefactor": 12.0}, {"step": "Mo(N(CH3)2)3* → Mo(N(CH3)2)2* + N(CH3)2*", "rev-vdW-DF2": [-1.16, 0.05, 11.4, 11.6, 11.7], "r²SCAN+rVV10": [-1.22, 0.02, 11.8, 11.9, 12.0], "optB88-vdW": [-1.21, 0.0, 12.0, 12.1, 12.1], "RPBE": [-1.48, 0.0, 13.0, 13.1, 13.1], "bonds_at_the_saddle": "Mo–N 2.68 Å", "log10_prefactor": 12.1}, {"step": "Mo(N(CH3)2)2* → Mo(CH3NCH2)(N(CH3)2)* + H*", "times": "3", "rev-vdW-DF2": [-0.5, 0.58, 7.9, 8.8, 9.4], "r²SCAN+rVV10": [-0.48, 0.65, 7.2, 8.2, 8.9], "optB88-vdW": [-0.49, 0.64, 7.3, 8.3, 9.0], "RPBE": [-0.46, 0.64, 7.3, 8.3, 9.0], "bonds_at_the_saddle": "C–H 1.59 Å", "log10_prefactor": 13.9}, {"step": "Mo(CH3NCH2)(N(CH3)2)* → Mo(N(CH3)2)* + CH3NCH2*", "times": "3", "rev-vdW-DF2": [-0.23, 2.5, 4.4, 5.7], "r²SCAN+rVV10": [-0.32, 1.04, 2.2, 4.1, 5.5], "optB88-vdW": [-0.23, 1.03, 2.3, 4.2, 5.6], "RPBE": [-0.38, 0.97, 2.9, 4.8, 6.0], "bonds_at_the_saddle": "Mo–N 2.66 Å", "log10_prefactor": 13.3}, {"step": "Mo(N(CH3)2)* + N(CH3)2* → Mo(N(CH3)2)2*", "times": "2", "rev-vdW-DF2": [0.45, 0.98, 2.9, 4.7, 6.0], "r²SCAN+rVV10": [0.46, 1.01, 2.6, 4.5, 5.8], "optB88-vdW": [0.49, 0.96, 3.2, 5.0, 6.2], "RPBE": [0.73, 0.85, 4.4, 5.9, 7.0], "bonds_at_the_saddle": "Mo–N 3.44 Å", "log10_prefactor": 13.4}, {"step": "CH3NCH2* → CH3NCH2(g)", "times": "3", "rev-vdW-DF2": [2.3, 2.3, -5.1, -1.0, 1.9], "r²SCAN+rVV10": [2.45, 2.45, -6.7, -2.4, 0.7], "optB88-vdW": [2.28, 2.28, -4.9, -0.9, 2.0], "RPBE": [1.19, 1.19, 6.8, 8.8, 10.2], "log10_prefactor": 19.2}, {"step": "2 H* → H2*", "times": "3/2", "note": "Its top is the highest of several saddles.", "rev-vdW-DF2": [1.01, 1.18, 2.1, 4.3, 6.0], "r²SCAN+rVV10": [1.17, 1.29, 0.9, 3.4, 5.2], "optB88-vdW": [0.96, 1.14, 2.5, 4.7, 6.3], "RPBE": [0.86, 1.11, 2.8, 5.0, 6.5], "bonds_at_the_saddle": "H–H 0.76 Å", "log10_prefactor": 14.8}, {"step": "H2* → H2(g)", "times": "3/2", "rev-vdW-DF2": [0.06, 0.06, 11.4, 11.4, 11.3], "r²SCAN+rVV10": [0.05, 0.05, 11.5, 11.4, 11.4], "optB88-vdW": [0.07, 0.07, 11.3, 11.2, 11.2], "RPBE": [-0.01, 0.0, 12.2, 12.0, 11.8], "log10_prefactor": 11.9}]}, {"dose": "SiHCl3", "sum": "Mo(N(CH3)2)* → Mo(s) + CH3NCH2(g) + 1/2 H2(g)", "steps": [{"step": "Mo(N(CH3)2)* → Mo* + N(CH3)2*", "rev-vdW-DF2": [0.37, 1.36, -2.0, 0.5, 2.2], "r²SCAN+rVV10": [0.41, 1.45, -3.0, -0.3, 1.6], "optB88-vdW": [0.38, 1.36, -2.1, 0.5, 2.2], "RPBE": [0.8, 1.55, -4.0, -1.2, 0.8], "bonds_at_the_saddle": "Mo–N 3.36 Å", "log10_prefactor": 12.5}, {"step": "Mo* → Mo(s)", "reaction_energy_eV": {"rev-vdW-DF2": -1.62, "r²SCAN+rVV10": -1.6, "optB88-vdW": -1.6, "RPBE": -1.41}}, {"step": "Mo(N(CH3)2)* + N(CH3)2* → Mo(N(CH3)2)2*", "values": "as above"}, {"step": "Mo(N(CH3)2)2* → Mo(CH3NCH2)(N(CH3)2)* + H*", "values": "as above"}, {"step": "Mo(CH3NCH2)(N(CH3)2)* → Mo(N(CH3)2)* + CH3NCH2*", "values": "as above"}, {"step": "CH3NCH2* → CH3NCH2(g)", "values": "as above"}, {"step": "2 H* → H2*", "times": "1/2", "values": "as above"}, {"step": "H2* → H2(g)", "times": "1/2", "values": "as above"}]}]}, "competing_reactions": {"fastest_steps_of_each_reactant_and_ligand": {"Mo(N(CH3)2)4*": [{"step": "Mo(N(CH3)2)4* → Mo(N(CH3)2)3* + N(CH3)2*", "values": "as above"}, {"step": "Mo(N(CH3)2)4* → Mo(CH3NCH2)(N(CH3)2)3* + H*", "rev-vdW-DF2": [-0.48, 0.99, 4.1, 5.7, 6.8], "r²SCAN+rVV10": [-0.49, 1.07, 3.3, 5.0, 6.2], "optB88-vdW": [-0.29, 1.05, 3.5, 5.2, 6.4], "RPBE": [0.35, 1.17, 2.2, 4.1, 5.5], "bonds_at_the_saddle": "C–H 1.61 Å", "log10_prefactor": 14.4}, {"step": "Mo(N(CH3)2)4* → Mo(N(CH3)2)4(g)", "rev-vdW-DF2": [2.48, 2.48, -3.5, 0.8, 3.9], "r²SCAN+rVV10": [2.72, 2.72, -6.1, -1.3, 2.0], "optB88-vdW": [2.58, 2.58, -4.6, -0.1, 3.1], "RPBE": [-0.01, 0.0, 13.0, 13.1, 13.1], "log10_prefactor": 22.6}], "SiHCl3*": [{"step": "SiHCl3* → SiHCl3(g)", "rev-vdW-DF2": [0.38, 0.38, 12.2, 12.8, 13.1], "r²SCAN+rVV10": [0.41, 0.41, 12.0, 12.6, 12.9], "optB88-vdW": [0.47, 0.47, 11.3, 12.0, 12.5], "RPBE": [-0.36, 0.0, 13.0, 13.1, 13.1], "log10_prefactor": 16.1}, {"step": "SiHCl3* → SiCl3* + H*", "rev-vdW-DF2": [-1.29, 0.08, 11.5, 11.7, 11.7], "r²SCAN+rVV10": [-1.29, 0.06, 11.7, 11.8, 11.8], "optB88-vdW": [-1.19, 0.11, 11.2, 11.4, 11.5], "RPBE": [-0.89, 0.22, 10.0, 10.4, 10.6], "bonds_at_the_saddle": "Si–H 1.55 Å", "log10_prefactor": 12.3}, {"step": "SiHCl3* → SiHCl2* + Cl*", "rev-vdW-DF2": [-2.0, 0.32, 8.6, 9.2, 9.6], "r²SCAN+rVV10": [-2.05, 0.39, 7.9, 8.6, 9.1], "optB88-vdW": [-1.91, 0.4, 7.8, 8.5, 9.0], "RPBE": [-1.6, 0.69, 4.7, 5.9, 6.8], "bonds_at_the_saddle": "Si–Cl 2.28 Å", "log10_prefactor": 12.0}], "H2*": [{"step": "H2* → H2(g)", "values": "as above"}, {"step": "H2* → 2 H*", "note": "Its top is the highest of several saddles.", "rev-vdW-DF2": [-1.01, 0.17, 9.3, 9.6, 9.8], "r²SCAN+rVV10": [-1.17, 0.12, 9.8, 10.1, 10.2], "optB88-vdW": [-0.96, 0.18, 9.2, 9.5, 9.8], "RPBE": [-0.86, 0.25, 8.5, 8.9, 9.2], "bonds_at_the_saddle": "H–H 0.76 Å", "log10_prefactor": 11.1}], "N(CH3)2*": [{"step": "N(CH3)2* → CH3NCH2* + H*", "rev-vdW-DF2": [-0.28, 1.46, -1.0, 1.5, 3.2], "r²SCAN+rVV10": [-0.34, 1.46, -1.1, 1.4, 3.2], "optB88-vdW": [-0.23, 1.58, -2.3, 0.4, 2.3], "RPBE": [-0.11, 1.4, -0.4, 2.0, 3.7], "bonds_at_the_saddle": "C–H 1.42 Å", "log10_prefactor": 14.3}]}, "the_precursor_alone": {"gases_given_off_less_taken_up_per_nm2": {"CH3NCH2(g)": 460, "H2(g)": 320, "Mo(N(CH3)2)4(g)": -130, "HCN(g)": 42, "C2H2(g)": 18, "C2H4(g)": 0.43}, "left_on_each_nm2": {"CHC*": 2.0, "CH*": 0.15, "C*": 0.15, "CN*": 0.14, "C2*": 0.11}, "one_of_its_routes": "Mo(N(CH3)2)4(g) → Mo(s) + 4 CH3NCH2(g) + 2 H2(g)", "steps": [{"step": "Mo(N(CH3)2)4(g) → Mo(N(CH3)2)4*", "values": "as above"}, {"step": "Mo(N(CH3)2)4* → Mo(N(CH3)2)3* + N(CH3)2*", "values": "as above"}, {"step": "Mo(N(CH3)2)3* → Mo(N(CH3)2)2* + N(CH3)2*", "values": "as above"}, {"step": "Mo(N(CH3)2)2* → Mo(CH3NCH2)(N(CH3)2)* + H*", "times": "4", "values": "as above"}, {"step": "Mo(CH3NCH2)(N(CH3)2)* → Mo(N(CH3)2)* + CH3NCH2*", "times": "4", "values": "as above"}, {"step": "Mo(N(CH3)2)* → Mo* + N(CH3)2*", "values": "as above"}, {"step": "Mo(N(CH3)2)* + N(CH3)2* → Mo(N(CH3)2)2*", "times": "3", "values": "as above"}, {"step": "CH3NCH2* → CH3NCH2(g)", "times": "4", "values": "as above"}, {"step": "2 H* → H2*", "times": "2", "values": "as above"}, {"step": "H2* → H2(g)", "times": "2", "values": "as above"}, {"step": "Mo* → Mo(s)", "values": "as above"}]}, "by_thermodynamics": {"Mo(N(CH3)2)4": {"reaction": "11/7 Mo5Si3(s) + Mo(N(CH3)2)4(g) → 6/7 MoSi2(s) + Si3N4(s) + 8 MoC(s) + 12 H2(g)", "electronic energy, and free energy at 200, 300 and 400 °C with each gas at 1 bar, in eV": {"rev-vdW-DF2": [-5.93, -13.85, -14.94, -16.07], "r²SCAN+rVV10": [-5.42, -13.34, -14.43, -15.56], "optB88-vdW": [-6.25, -14.17, -15.27, -16.4], "RPBE": [-1.61, -9.53, -10.62, -11.75]}}, "SiHCl3": {"reaction": "0.03571 Mo5Si3(s) + SiHCl3(g) → 0.1786 MoSi2(s) + 3/4 SiCl4(g) + 1/2 H2(g)", "electronic energy, and free energy at 200, 300 and 400 °C with each gas at 1 bar, in eV": {"rev-vdW-DF2": [-0.14, -0.2, -0.21, -0.22], "r²SCAN+rVV10": [-0.15, -0.21, -0.22, -0.23], "optB88-vdW": [-0.09, -0.15, -0.16, -0.17], "RPBE": [-0.06, -0.12, -0.13, -0.14]}}, "H2": "none"}, "decomposition_in_the_gas": {"method": "Single points in Gaussian bases in our DFT code, on PBE0-D3(BJ) structures, for the single steps that a search with the learned potential OrbMol-v2 found likeliest. Saddles have transition-state theory's rates, and bonds that break without one a ceiling, from rejoining at every collision. Surfaces, chains and routes of several steps aren't counted, and can be far faster. Against 5 measured rates of silanes' and aluminium alkyls' eliminations at high pressure, the rates were off by a mean factor of 18.1 in ωB97M-V, 19.8 in PBE0-D3(BJ) and 86.0 in r²SCAN-D4. So ωB97M-V missed our pass mark (tenfold, with differences under 50% off and 85% right in sign). No transition metal's rate was checked, nor the slowing at low pressure. These rates aren't in the simulation.", "Mo(N(CH3)2)4": {"fastest_at_400_°C": "Mo(N(CH3)2)4 → Mo(N(CH3)2)3(CH3N) + CH3", "log10 of a ceiling on the calculated channels' forward rate per second at 200, 300 and 400 °C": {"ωB97M-V": [-1.0, 2.5, 5.1], "PBE0-D3(BJ)": [0.7, 4.1, 6.2], "r²SCAN-D4": [4.8, 6.6, 6.8], "ωB97M(2)": [0.7, 4.1, 6.2]}}, "SiHCl3": {"fastest_at_400_°C": "SiHCl3 → SiCl2 + HCl", "log10 of the calculated channels' forward rate per second at 200, 300 and 400 °C": {"ωB97M-V": [-18.0, -12.5, -8.6], "PBE0-D3(BJ)": [-16.2, -11.0, -7.4], "r²SCAN-D4": [-15.6, -10.5, -7.0], "ωB97M(2)": [-18.8, -13.1, -9.2], "CCSD(T)": [-18.4, -12.8, -8.9]}}, "H2": {"fastest_at_400_°C": "H2 → 2 H", "log10 of a ceiling on the calculated channels' forward rate per second at 200, 300 and 400 °C": {"ωB97M-V": [-39.8, -31.6, -25.8], "PBE0-D3(BJ)": [-38.0, -30.1, -24.5], "r²SCAN-D4": [-39.4, -31.3, -25.6], "ωB97M(2)": [-39.8, -31.6, -25.8], "CCSD(T)": [-40.2, -31.9, -26.1]}}}}, "simulated_growth": {"about": "Simulated every 25 °C. Growth is the metal's atoms a nm² in the last cycle, and counts from 0.15. That deposit may then still be changing, by tenfold or more. What one reactant deposits otherwise is named at about that share, and etching is a net loss of the metal. Such rates assume an endless supply of gas. Self-limited growth needn't be saturated, since the cycle may clear the residues that stop a reactant by itself. A window is where growth is self-limited, the metal's share of the deposit is within 9 at.% of the film's, the precursor doesn't go on depositing with its residues, and no foreign solid is named. One is named only if it's favoured at the end of every dose (in unlimited growth, of the precursor's), among the elements and the incomplete set of compounds, nearly all binary, that were calculated. The face also has to hold over one atom a nm² of each of its foreign elements, even if only in whole ligands, so a solid may be favoured within a window too. Of several, the one that gains most for each of its atoms is named, though another may be more stable. The precursor's part of a deposit is its metal, and that co-reactant's is all the rest. A rise from one length to the next is steep if each usual dose's length adds over 0.15 atoms a nm², and over a quarter of the usual growth. Growth doesn't count as self-limited where that part passes 45 atoms a nm² (80 for the precursor on a metal, with a co-reactant of Si or B, or with one of Al or Zn where the precursor alone deposits under 0.15) with or after a steep rise, even if it then levels off. Where the hundredfold dose gave under 45, but over 13.5 and over 22.5 times the usual growth, a dose 1,000 times as long was run too, which counts only if its own rise is steep. All those runs start from the clean face, which a longer dose can poison sooner, so a rise can be missed. All four functionals put every checked deposition from a halide, a carbonyl or RuO4 too far uphill, by about half of its enthalpy's mean size, so a lack of growth, or etching, may be false even where they agree.", "doubt": "Any metal from the precursor by itself grows at this compound face's rates, though it would soon cover the face, so such growth may be false. The precursor's carbon has no sink in the model's main runs, so any that stays shuts the face, and limits the growth by assumption. A lack of deposition by the precursor alone, or a window's upper end, is therefore no sign that it's stable.", "rev-vdW-DF2": {"Mo in a cycle": [0, 0.026, 0.49, 3.0, 14, 49], "Si in a cycle": [0, 0, 0, 0, 0.18, 0.86, 1.1], "Mo from the precursor alone, with no sink for its carbon": [0, 0.005, 0.17, 0.97, 9.0, 44, 120], "the same if its residues can form solids": [0, 0.005, 0.21, 1.9, 19, 110, 470], "Mo from the precursor alone, if its residues can form solids, and its carbon graphite, with no barrier": [0, 0.005, 0.21, 1.9, 19, 110, 480], "still_changing_in_the_last_cycle": "200 to 225 °C", "C left in broken ligands by its first dose": [5.7, 0.22, 0.87, 3.6, 4.6, 4.7, 4.7], "at_150_°C_where_the_cycles_give_no_growth": {"left_on_each_nm2": {"Cl*": 6.4, "Mo(N(CH3)2)*": 4.0, "H*": 0.36, "CH*": 0.1}, "most_limiting_step": "Mo(N(CH3)2)* → Mo* + N(CH3)2*, in the dose and purge of SiHCl3. Its barrier on the bare face is 1.36 eV. Made ten times faster both ways, it raises the growth a few cycles later from 0.026 to 0.21, the most of 15 tried that pile up no residue. It makes a bare adatom, which real growth may not need."}}, "r²SCAN+rVV10": {"°C": [100, 150, 200, 250, 300, 350, 400], "Mo in a cycle": [0, 0, 0.12, 0.83, 0.88, 29, 170], "Si in a cycle": [0, 0, 0, 0, 0.0073, 0.29, 0.96], "Mo from the precursor alone, with no sink for its carbon": [0, 0, 0.032, 0.39, 1.6, 24, 170], "the same if its residues can form solids": [0, 0, 0.032, 0.67, 6.2, 46, 290], "Mo from the precursor alone, if its residues can form solids, and its carbon graphite, with no barrier": [0, 0, 0.032, 0.67, 6.2, 46, 290], "still_changing_in_the_last_cycle": "225 to 300 °C", "C left in broken ligands by its first dose": [3.7, 0.17, 0.078, 0.92, 4.3, 4.5, 4.5], "at_200_°C_where_the_cycles_give_no_growth": {"left_on_each_nm2": {"Cl*": 6.5, "Mo(N(CH3)2)*": 2.8, "N*": 1.6, "NH*": 0.94}, "most_limiting_step": "Mo(N(CH3)2)* → Mo* + N(CH3)2*, in the dose and purge of H2. Its barrier on the bare face is 1.45 eV. Made ten times faster both ways, it raises the growth a few cycles later from 0.12 to 0.46, the most of 22 tried that pile up no residue. It makes a bare adatom, which real growth may not need."}}, "optB88-vdW": {"°C": [100, 150, 200, 250, 300, 350, 400], "Mo in a cycle": [0, 0.025, 0.47, 2.2, 14, 57, 190], "Si in a cycle": [0, 0, 0, 0, 0.03, 0.58, 0.98], "Mo from the precursor alone, with no sink for its carbon": [0, 0, 0.18, 0.51, 6.7, 57, 190], "the same if its residues can form solids": [0, 0, 0.21, 0.58, 8.9, 80, 310], "Mo from the precursor alone, if its residues can form solids, and its carbon graphite, with no barrier": [0, 0, 0.21, 0.58, 8.9, 80, 310], "atoms a nm² in a cycle with longer doses of Mo(N(CH3)2)4": {"250 °C": {"times as long": [1, 10, 100], "Mo": [2.2, 8.2, 82]}, "275 °C": {"times as long": [1, 10, 100], "Mo": [5.6, 36, 360]}}, "still_changing_in_the_last_cycle": "200 to 225 °C", "C left in broken ligands by its first dose": [4.8, 0.16, 0.62, 3.0, 4.2, 4.0, 3.7], "at_150_°C_where_the_cycles_give_no_growth": {"left_on_each_nm2": {"Cl*": 6.5, "Mo(N(CH3)2)*": 3.9, "CH*": 0.17, "H*": 0.16}, "most_limiting_step": "Mo(N(CH3)2)* → Mo* + N(CH3)2*, in the dose and purge of SiHCl3. Its barrier on the bare face is 1.36 eV. Made ten times faster both ways, it raises the growth a few cycles later from 0.025 to 0.2, the most of 16 tried that pile up no residue. It makes a bare adatom, which real growth may not need."}}, "RPBE": {"°C": [100, 150, 200, 250, 300, 350, 400], "Mo in a cycle": [0, 0, 0, 0, 0, 0, 0], "Si in a cycle": [0, 0, 0, 0, 0, 0.026, 0.071], "Mo from the precursor alone, with no sink for its carbon": [0, 0, 0, 0, 0, 0, 0], "Mo from the precursor alone, if its residues can form solids, and its carbon graphite, with no barrier": [0, 0, 0, 0, 0, 0, 0], "still_changing_in_the_last_cycle": "425 to 475 °C", "C left in broken ligands by its first dose": [0, 0, 0, 0, 0, 0, 0], "at_400_°C_where_the_cycles_give_no_growth": {"left_on_each_nm2": {"Cl*": 0.24}, "most_limiting_step": "None was confirmed. Making SiHCl3* → SiCl3* + H* ten times faster both ways raises the growth a few cycles later from 1.9e-07 to 1e-06, the most of 21 tried that pile up no residue, but that gain fades. No other step was followed so long."}}, "rev-vdW-DF2, if every adsorbate crowds every other": {"50 to 75 °C": "no growth of Mo5Si3", "100 to 150 °C": "no growth of Mo5Si3, with solid C favoured", "175 °C": "self-limited growth, off the film's composition, with solid C favoured", "200 °C": "unlimited growth, off the film's composition, with solid C favoured", "225 °C": "no growth of Mo5Si3", "250 °C": "no growth of Mo5Si3; the precursor by itself deposits more if its residues can form Mo2N", "275 °C": "no growth of Mo5Si3, with solid Si3N4 favoured; the precursor by itself deposits more if its residues can form Mo2N", "300 °C": "no growth of Mo5Si3; the precursor by itself deposits more if its residues can form Mo2C", "325 to 375 °C": "no growth of Mo5Si3", "400 to 450 °C": "unlimited growth, off the film's composition", "475 to 500 °C": "unlimited growth, off the film's composition, with solid C favoured; the precursor by itself deposits more if its residues can form Mo2C", "525 to 575 °C": "unlimited growth, off the film's composition, with solid C favoured; the precursor by itself deposits more if its residues can form MoC", "600 to 650 °C": "unlimited growth, off the film's composition, with solid C favoured"}, "rev-vdW-DF2, if a metal atom can join or leave the film with one halogen, as at a kink": {"50 °C": "no growth of Mo5Si3", "75 °C": "no growth of Mo5Si3, with solid MoC favoured", "100 to 150 °C": "no growth of Mo5Si3, with solid C favoured", "175 °C": "self-limited growth, off the film's composition, with solid C favoured", "200 to 275 °C": "unlimited growth, off the film's composition, with solid C favoured; the precursor by itself deposits more if its residues can form MoC", "300 to 400 °C": "unlimited growth, off the film's composition, with solid C favoured; the precursor by itself deposits more if its residues can form Mo2C", "425 to 650 °C": "unlimited growth, off the film's composition, with solid C favoured; the precursor by itself deposits more if its residues can form MoC"}}, "one_simulated_cycle": {"about": "Only the largest amounts are given.", "doses": [{"dose": "Mo(N(CH3)2)4", "gases_given_off_less_taken_up": {"CH3NCH2(g)": 0.51, "H2(g)": 0.18, "Mo(N(CH3)2)4(g)": -0.16}, "left_after_its_purge": {"Cl*": 6.4, "Mo(N(CH3)2)*": 3.2, "N*": 1.3, "CH*": 0.38, "NH*": 0.22, "H*": 0.11}, "change_in_solids": {"Mo(s)": 0.032}}, {"dose": "SiHCl3", "gases_given_off_less_taken_up": {"H2(g)": 0.19, "CH3NCH2(g)": 0.058, "SiHCl3(g)": -0.0053}, "left_after_its_purge": {"Cl*": 6.4, "Mo(N(CH3)2)*": 3.0, "N*": 1.4, "CH*": 0.39, "Mo(CH3NCH2)*": 0.26, "NH*": 0.14}, "change_in_solids": {"Mo(s)": 0.065}}, {"dose": "H2", "gases_given_off_less_taken_up": {"CH3NCH2(g)": 0.042, "H2(g)": -0.026, "HCN(g)": 0.021, "C2H4(g)": 0.019, "HCl(g)": 0.0052}, "left_after_its_purge": {"Cl*": 6.4, "Mo(N(CH3)2)*": 2.8, "N*": 1.2, "CH*": 0.37, "Mo(CH3NCH2)*": 0.36, "NH*": 0.31}, "change_in_solids": {"Mo(s)": 0.065}}], "atoms_still_piling_up_in_each_cycle": {"N": 0.0076}}, "simulated_window_up_to_400_°C": {"rev-vdW-DF2": "none", "r²SCAN+rVV10": "none", "optB88-vdW": "none", "RPBE": "none", "agreement": "No functional has one.", "rev-vdW-DF2, if every adsorbate crowds every other": "none", "rev-vdW-DF2, if a metal atom can join or leave the film with one halogen, as at a kink": "none", "self-limited growth, without the window's other conditions": {"rev-vdW-DF2": "175 °C", "r²SCAN+rVV10": "none", "optB88-vdW": "175 °C", "RPBE": "none"}}}